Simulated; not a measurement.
{"formula": "WMoS4", "space_group": "Cmm2", "property": "phonon spectrum", "method": {"name": "harmonic phonons by finite displacements in r²SCAN+rVV10", "program": "Our DFT code for the forces and phonopy 4.13 for the interpolation, with our own scripts for the force constants and sums", "known_error": "In our tests of r²SCAN, 11 of 136 crystals with a measured structure had an imaginary mode, and in 7 crystals whose lowest mode was at 20i to 73i cm⁻¹, VASP's lay within 9 cm⁻¹ of it."}, "notes": ["The force constants are from frozen waves at 12 distinct wavevectors, on a superlattice that is at least 10 Å across.", "The LO–TO splitting is from Born charges and ε∞ found by perturbation theory in our DFT code with r²SCAN.", "The zone's boundary is listed only where a wave doubles the cell.", "The dispersion's lines are in the reciprocal axes of the conventional cell, and run from Γ up to the wave that doubles the primitive cell. A point with * is interpolated, which is least sure for the lowest branches, and can make a real mode imaginary. At ζ = 0 the longitudinal modes have their shift for that direction.", "A negative frequency is an imaginary one.", "Wavevectors q are in the reciprocal axes of the conventional cell. After ≡ comes the shortest equivalent one.", "The values leave out spin–orbit coupling."], "caution": "Some of these results are doubtful; see the notes after them.", "structure": {"cell": {"a": 3.179, "b": 12.644, "c": 5.488}, "sites": [["W", "2a", 0, 0, 0], ["Mo", "2b", 0, 0.5, 0.4978], ["S", "4e", 0, 0.1233, 0.3318], ["S", "4e", 0, 0.3769, 0.833]], "relaxed_in": "r²SCAN+rVV10", "starting_structure": "a calculated one from the Open Quantum Materials Database"}, "values": {"has_imaginary_modes": true, "most_imaginary_frequency_cm-1": -19, "most_imaginary_at": "q = (1, 0, 0) ≡ (0, 1, 0)", "highest_frequency_cm-1": 463, "optical_frequencies_at_gamma_cm-1": [146, 158, 207, 289, 294, 321, 336, 344, 369, 373, 377, 380, 413, 422, 458], "frequencies_at_zone_boundary_cm-1": {"q = (1, 0, 0) ≡ (0, 1, 0)": [-19, 34, 44, 150, 166, 203, 289, 290, 317, 347, 347, 367, 371, 379, 382, 405, 416, 463], "q = (0, 0, 1/2)": [71, 87, 94, 119, 142, 187, 305, 313, 328, 337, 345, 349, 373, 380, 388, 414, 423, 428], "q = (1, 0, 1/2) ≡ (0, 1, 1/2)": [83, 99, 102, 125, 140, 184, 300, 309, 331, 340, 347, 348, 370, 382, 395, 407, 416, 432], "q = (1/2, 1/2, 1/2)": [132, 142, 148, 184, 200, 224, 314, 316, 339, 345, 349, 361, 366, 371, 374, 394, 408, 412], "q = (1/2, 1/2, 0)": [136, 150, 161, 171, 201, 216, 326, 335, 343, 344, 350, 358, 361, 364, 372, 387, 403, 404]}, "dispersion_cm-1": {"(ζ, 0, 0)": {"ζ = 0": [0, 0, 0, 146, 158, 207, 289, 294, 321, 336, 344, 369, 373, 377, 381, 413, 422, 458], "ζ = 1/4*": [76, 98, 136, 170, 177, 212, 301, 325, 327, 347, 349, 353, 366, 368, 377, 403, 418, 424], "ζ = 1/2*": [136, 150, 161, 171, 201, 216, 326, 335, 341, 347, 348, 358, 362, 363, 372, 387, 403, 405], "ζ = 3/4*": [68, 97, 135, 169, 174, 213, 302, 328, 337, 344, 351, 355, 367, 367, 378, 396, 413, 427], "ζ = 1": [-19, 34, 44, 150, 166, 203, 289, 290, 317, 347, 347, 367, 371, 379, 382, 405, 416, 463]}, "(0, ζ, 0)": {"ζ = 0": [0, 0, 0, 146, 158, 207, 289, 294, 321, 336, 344, 369, 373, 377, 380, 413, 422, 459], "ζ = 1/4*": [-7, 13, 17, 147, 159, 207, 289, 294, 320, 338, 344, 368, 373, 377, 380, 412, 422, 460], "ζ = 1/2*": [-13, 24, 32, 148, 162, 205, 289, 292, 319, 341, 345, 368, 372, 378, 381, 409, 419, 461], "ζ = 3/4*": [-17, 31, 41, 150, 165, 204, 290, 290, 317, 345, 346, 367, 372, 378, 382, 407, 417, 462], "ζ = 1": [-19, 34, 44, 150, 166, 203, 289, 290, 317, 347, 347, 367, 371, 379, 382, 405, 416, 463]}, "(0, 0, ζ)": {"ζ = 0": [0, 0, 0, 146, 158, 208, 289, 294, 321, 336, 344, 369, 374, 377, 380, 413, 422, 458], "ζ = 1/24*": [-1, 10, 16, 146, 157, 208, 289, 294, 321, 336, 344, 368, 374, 377, 380, 413, 422, 458], "ζ = 1/8*": [5, 29, 47, 144, 152, 207, 293, 295, 320, 339, 344, 365, 374, 376, 380, 414, 422, 455], "ζ = 1/4*": [23, 57, 90, 134, 138, 202, 298, 304, 318, 344, 345, 358, 374, 376, 380, 414, 422, 446], "ζ = 3/8*": [48, 81, 109, 126, 127, 194, 302, 315, 318, 343, 345, 352, 373, 380, 382, 414, 423, 434], "ζ = 1/2": [71, 87, 94, 119, 142, 187, 305, 313, 328, 337, 345, 349, 373, 380, 388, 414, 423, 428]}}, "density_of_states": {"bin_width_cm-1": 25, "percent_of_modes": [0, 1, 2, 3, 4, 8, 6, 5, 4, 0, 0, 2, 8, 16, 19, 7, 12, 2, 1], "percent_imaginary": "<0.1"}, "mean_frequency_cm-1": null, "zero_point_energy_meV_per_atom": null, "vibrational_entropy_J_per_K_mol_atoms": null, "isochoric_heat_capacity_J_per_K_mol_atoms": null}, "ground_state": {"method": "r²SCAN+rVV10", "program": "our DFT code", "energy_above_hull_meV_per_atom": 3, "magnetic_order": "none"}, "notes_on_the_results": {"notes": ["There are imaginary modes at 1 of the 12 wavevectors that were calculated. The lowest calculated mode is 19i cm⁻¹ at the zone-boundary point q = (1, 0, 0) ≡ (0, 1, 0). It has 45% of its kinetic energy on W, 32% on S and 24% on Mo, and moves the atoms mostly along c. So the crystal would probably distort at 0 K, unless zero-point motion prevents it. Heat can make such a structure stable, which harmonic phonons can't show.", "The optical frequencies at Γ are without the shift of the longitudinal modes, which takes none above the highest.", "The sums over the modes don't count as values, since they need every mode to be real. With every imaginary mode taken as a real one of the same size, the sums over the zone give a mean frequency of 290 cm⁻¹, a zero-point energy of 54.0 meV per atom, and at 298 K an entropy of 21.6 and a heat capacity of 20.9 J/(K·mol of atoms). The lowest gap in the spectrum runs from 224 to 289 cm⁻¹.", "The remaining notes are on the crystal's structure and ground state.", "At its size, the gap in r²SCAN+rVV10 is typically 20 to 40% too narrow, by our tests, and can be under half the real one."]}, "run_times": {"this_property": ["Our DFT code, r²SCAN+rVV10 single point, 13 runs (6 atoms, 288 k-points): 13 to 19 s each on 4 vCPUs (AMD EPYC), summing to 3.4 min.", "Our DFT code, r²SCAN+rVV10 single point, 81 runs: from 8 s (12 atoms, 144 k-points) to 52 s (36 atoms, 48 k-points) on 16 vCPUs, summing to 30 min.", "Our DFT code, r²SCAN DFPT permittivity and Born charges with their ground state (6 atoms, 160 k-points, further k-points of its own for the field's response): 11 s on 16 vCPUs (AMD EPYC).", "phonopy, phonon spectrum and thermal properties from given force constants (6 atoms): 2 s on 4 vCPUs (AMD EPYC).", "phonopy, phonon density of states from given force constants (6 atoms): 2 s on 4 vCPUs (Intel Xeon).", "phonopy, phonon dispersion from given force constants (6 atoms): 1 s on 4 vCPUs (AMD EPYC).", "Together these used 8.3 vCPU-hours."]}}